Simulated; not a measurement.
{"formula": "NaEu2Te3", "space_group": "C2/c", "property": "electric field gradients and quadrupole couplings", "method": {"name": "r²SCAN+rVV10", "program": "dft", "known_error": "In our tests on 74 crystals, none a known magnet or with a U, 83 quadrupole couplings lay typically 10% from the measured ones, but small ones can be far off, and in four salts with nearly degenerate d orbitals Fe's Mössbauer splittings were mostly 1.6 to 3 times too large."}, "notes": ["The gradients are for atoms at rest. Vzz is the tensor's principal value of largest size. A coupling is the size of eQVzz/h, for the isotope's tabulated quadrupole moment Q (Stone, IAEA, INDC(NDS)-0833, 2021). A site's number counts its element's sites in the structure's order.", "Spin–orbit coupling is left out, which can move the gradients at and beside Eu and Te. In our tests it moved some heavy elements' by next to nothing, and Bi's in Bi₂Se₃ by over half.", "We haven't compared a gradient at Eu with measurement, so the known error doesn't cover it.", "The gradients are those of the magnetic state, whose order, uneven filling of the orbitals or slight distortion can give a site a gradient or an asymmetry that the structure's symmetry forbids. Where it makes a site's atoms differ, the largest is given. An NQR line leaves out the hyperfine field of that order, which would split it.", "The remaining notes are on the crystal's structure and ground state.", "r²SCAN can make the volume of a compound of divalent Eu 5% too small."], "caution": "Some of these results are doubtful; see the notes after them.", "structure": {"cell": {"a": 7.858, "b": 13.649, "c": 7.883, "beta": 109.69}, "sites": [["Na", "4e", 0, 0.5829, 0.25], ["Eu", "4e", 0, 0.2523, 0.25], ["Eu", "4e", 0, 0.9159, 0.25], ["Te", "4c", 0.25, 0.25, 0], ["Te", "8f", 0.2428, 0.0849, 0.5001]], "relaxed_in": "r²SCAN+rVV10", "starting_structure": "a guess, made by putting other elements into another crystal's structure, and relaxing or resizing it with learned potentials"}, "values": {"sites": {"Na": {"Vzz_1e21_V_per_m2": 0.16, "asymmetry": 0.02, "Vzz_axis": "towards a neighbouring Te", "isotope": "23Na", "quadrupole_coupling_size_MHz": 0.408, "highest_NQR_line_MHz": 0.204}, "Eu1": {"Vzz_1e21_V_per_m2": -0.75, "asymmetry": 0.58, "isotope": "151Eu", "quadrupole_coupling_size_MHz": 16.3, "highest_NQR_line_MHz": 4.63}, "Eu2": {"Vzz_1e21_V_per_m2": 0.87, "asymmetry": 0.57, "isotope": "151Eu", "quadrupole_coupling_size_MHz": 19.0, "highest_NQR_line_MHz": 5.39}, "Te1": {"Vzz_1e21_V_per_m2": -2.07, "asymmetry": 0.59}, "Te2": {"Vzz_1e21_V_per_m2": 1.28, "asymmetry": 0.97}}}, "ground_state": {"method": "r²SCAN+rVV10", "program": "dft", "energy_above_hull_meV_per_atom": 5, "magnetic_order": "ferromagnetic"}, "notes_on_the_results": {"notes": ["At Eu1, Eu2, Te1 and Te2, a coarser mesh of k-points may change the gradient by up to a quarter, or by 0.04 × 10²¹ V/m² where it is small.", "Where the asymmetry is near 1, Vzz's sign and axis say little.", "The remaining notes are on the crystal's structure and ground state.", "r²SCAN puts europium's filled 4f states too high, which often closes a gap, and then makes its magnetic order unreliable. In that functional the crystal's electrons nearly fill whole bands, so the real one may well be a semiconductor.", "Spin–orbit coupling takes the ground state's density of states at the Fermi level from 1.02 to 1.40 per eV per atom. So large a change may come from a sharp peak, and is then unreliable.", "r²SCAN+rVV10 can choose the wrong magnetic order in a metal."]}, "run_times": {"this_property": ["r²SCAN+rVV10 single point with electric field gradients, 2 runs (12 atoms, spin-polarised): 6.9 min (294 k-points) and 11 min (8×8×8 k-mesh) on 16 vCPUs (Intel Xeon)."]}}